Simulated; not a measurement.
{"formula": "Ag3Br2Cl3", "space_group": "Cm", "property": "refractive index and optical absorption", "method": {"name": "r²SCAN+rVV10 by independent particles, moved to HSE06's gap, without excitons, local fields, phonons or spin–orbit coupling", "program": "dft", "known_error": "In our tests on 54 crystals with direct gaps over 1.2 eV, it missed the refractive index measured below the gap by 3% on average, while Abbe numbers were about a quarter too high, and absorption near the edge was often only half the measured."}, "notes": ["The onsets share the error of HSE06's gap. In our tests on 80 compounds of Cu or Ag, HSE06 missed the measured gap by 0.35 eV on average, and was usually too narrow.", "Coordinates of k are in the reciprocal axes of the conventional cell."], "caution": "Some of these results are doubtful; see the notes after them.", "structure": {"cell": {"a": 11.3, "b": 6.051, "c": 12.069, "beta": 91.05}, "sites": [["Ag", "2a", 0, 0, 0], ["Ag", "2a", -0.0019, 0, 0.6176], ["Ag", "2a", 0.0598, 0, 0.3077], ["Ag", "2a", 0.6103, 0, 0.8079], ["Ag", "2a", 0.6584, 0, 0.5007], ["Ag", "2a", 0.6694, 0, 0.1132], ["Br", "2a", 0.1933, 0, 0.1288], ["Br", "2a", 0.4717, 0, 0.6275], ["Br", "2a", 0.477, 0, 0.9842], ["Br", "2a", 0.8758, 0, 0.4328], ["Cl", "2a", 0.0805, 0, 0.8096], ["Cl", "2a", 0.1757, 0, 0.4876], ["Cl", "2a", 0.5859, 0, 0.3061], ["Cl", "2a", 0.7841, 0, 0.935], ["Cl", "2a", 0.7762, 0, 0.6765], ["Cl", "2a", 0.8888, 0, 0.1764]], "relaxed_in": "r²SCAN+rVV10", "starting_structure": "a calculated one from the Alexandria database"}, "values": {"refractive_index_at_long_wavelengths": 4.82, "electronic_permittivity": 28.8, "refractive_index_at_589_nm": 1.07, "refractive_index_at_589_nm_by_polarisation": {"at 31° from a": 0.54, "at 32° from c": 0.76, "along b": 1.91}, "birefringence_at_long_wavelengths": 5.765, "birefringence_at_589_nm": 1.369, "abbe_number": null, "onset_of_direct_absorption_at_1_per_μm_eV": 0.44, "onset_above_band_gap_eV": 0.05, "onset_of_direct_absorption_at_10_per_μm_eV": 0.51, "direct_absorption_at_589_nm_per_μm": 32, "efficiency_of_an_ideal_solar_cell_0.5_μm_thick_by_direct_absorption_percent": 8.9}, "ground_state": {"method": "r²SCAN+rVV10", "program": "dft", "energy_above_hull_meV_per_atom": 37, "magnetic_order": "none"}, "notes_on_the_results": {"notes": ["Every transition is moved up by 0.17 eV, which makes the least direct gap 0.44 eV, as in HSE06. The band gap in HSE06 is 0.39 eV, and without phonons nothing is absorbed between the two.", "The transition across r²SCAN+rVV10's least direct gap, at a point near k = (0, 0.53, 0.44), is weak: its Kane energy 2|p|²/m is 0.19 eV, as a mean over polarisations. No transition at that point up to 3.0 eV higher has a mean Kane energy of 1 eV. But absorption is strong just above that gap, so the transition across the least direct gap doesn't describe the edge.", "Some polarisation reaches 1 per μm at 0.44 eV, and at 0.59 eV all of them do, a spread of 0.15 eV. The first polarisation lies along c and the last along b, 90° apart.", "Up to 7 eV, the mean ε₂, smoothed by 0.1 eV, has peaks of 51 at 0.6 eV and 3.8 at 6.7 eV.", "Light of 589 nm lies above the direct gap, so the index there is the real part of a complex one, which we haven't tested and which can change fast with the wavelength. The mean index doesn't rise from 656 nm to 486, where it is 1.22 and 0.86, so it has no Abbe number.", "The mean indices, the absorption, its onsets and the efficiency are from n and k averaged over the three principal polarisations, whose permittivities are the eigenvalues of the complex tensor. The electronic permittivity is the mean of those eigenvalues in the static limit, and so needn't be the mean index squared. At 589 nm the three polarisations have indices of 0.54, 0.76 and 1.91, and coefficients 4πk/λ of 50, 44 and 0.76 per μm. The onsets that are given for single polarisations are for linear ones, which needn't be these. Where the polarisations differ much, a real film or powder can be far from their mean, depending on its grains' size and orientation. For the first polarisation, ε₁ is negative, and a flat face would reflect 73% of the light, so the coefficient says how fast light dies away inside the crystal, and not how much of a beam is absorbed. Strong transitions at lower photon energies push at least one polarisation's ε₁ near or below zero there. Local fields and those transitions' lifetimes would move and weaken that resonance, so the values at this wavelength are only rough.", "Sunlight (AM1.5G) offers 67.1 mA/cm² above the band gap of 0.39 eV, of which a film 500 nm thick on a mirror, with no reflection at its front, absorbs 66.8 by direct transitions. With only the radiative loss of a perfect absorber with that gap, a film's efficiency would be 8.9%.", "Where absorption is strong near so narrow a direct gap, a small error in that gap changes the index greatly, even at long wavelengths. So the index, the permittivity and any birefringence may be far off.", "The remaining notes are on the crystal's structure and ground state.", "The crystal's relaxation moved far from the starting structure.", "Another structure of this formula, one from Alexandria in space group Cm too but with its atoms arranged differently, lies 9 meV per atom below the crystal.", "In r²SCAN+rVV10, a gap as narrow as this crystal's is often half the real one, or less."]}, "run_times": {"this_property": ["HSE06 single point with band energies, 4 runs (16 atoms, 50 k-points): from 63 s (bands at 6 k-points) to 89 s (bands at 12 k-points) on 32 vCPUs (Intel Xeon), summing to 5.3 min.", "HSE06 single point (16 atoms, 50 k-points): 53 s on 32 vCPUs (Intel Xeon).", "r²SCAN+rVV10 single point with independent-particle optics (16 atoms, 96 k-points, 24-point k-mesh for the optics, 167 bands, k·p interpolation between the k-points): 2.3 min on 16 vCPUs (Intel Xeon).", "r²SCAN+rVV10 single point with independent-particle optics (16 atoms, 96 k-points, 1 k-point for the optics, 21 empty bands): 1.7 min on 16 vCPUs (Intel Xeon).", "Together these used 4.4 vCPU-hours."]}}